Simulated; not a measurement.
{"formula": "Li2YCl5", "space_group": "Cmcm", "property": "band gap", "method": {"name": "HSE06, without phonons or spin–orbit coupling, but for the values that name the coupling", "program": "dft"}, "notes": ["Coordinates of k are in the reciprocal axes of the conventional cell."], "values": {"band_gap_eV": 5.72, "gap_type": "indirect", "valence_top_at": "Γ", "conduction_bottom_at": "zone-boundary point k = (0, 1, 0)", "least_direct_gap_eV": 5.84, "least_direct_gap_at": "Γ", "band_gap_with_spin_orbit_eV": 5.72}, "structure": {"cell": {"a": 5.11, "b": 12.032, "c": 12.905}, "sites": [["Li", "8f", 0, 0.1442, 0.0382], ["Y", "4c", 0, 0.7952, 0.25], ["Cl", "4c", 0, 0.2413, 0.25], ["Cl", "8f", 0, 0.0417, 0.6208], ["Cl", "8f", 0, 0.3234, 0.5734]], "relaxed_in": "r²SCAN+rVV10", "starting_structure": "a calculated one from the Alexandria database"}, "ground_state": {"method": "r²SCAN+rVV10", "program": "dft", "energy_above_hull_meV_per_atom": 70, "band_gap_eV": 4.81, "magnetic_order": "none"}, "notes_on_the_results": {"notes": ["Spin–orbit coupling doesn't change the gap in r²SCAN on this structure, and so is taken not to change HSE06's."], "on_the_method": {"known_error": "In our tests on ten ionic halides to which it gave 4 to 6 eV, HSE06 was 1.1 to 2.6 eV narrower than the measured band gap."}}, "run_times": {"this_property": ["HSE06 single point with band energies (16 atoms, 24 k-points, bands at 5 k-points): 25 s on 16 vCPUs (Intel Xeon).", "r²SCAN single point, 2 runs (16 atoms): 10 s (24 k-points) and 23 s (108 k-points) on 4 vCPUs (Intel Xeon).", "r²SCAN single point with band energies (16 atoms, 24 k-points, bands at 36 k-points): 16 s on 16 vCPUs (Intel Xeon).", "r²SCAN single point with band energies (16 atoms, 24 k-points, bands at 23 k-points): 15 s on 4 vCPUs (Intel Xeon).", "r²SCAN+SOC single point with band energies (16 atoms, 24 k-points, with a search for the band edges over many further k-points): 15 s on 16 vCPUs (Intel Xeon).", "Together these used 18 vCPU-minutes.", "Of these, the runs added for a study of the band edges with spin–orbit coupling (methods run: r²SCAN, r²SCAN+SOC) used 11 vCPU-minutes.", "A calculation may also rest on runs that weren't added for it."]}}